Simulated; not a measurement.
{"formula": "MgPdSn3", "space_group": "C2/m", "property": "optical response and colour of a metal", "method": {"name": "r²SCAN", "program": "dft", "known_error": "In our tests on 21 metals, its reflectance near 633 nm missed the measured one by 4 percentage points in the median, but by 19 to 28 in copper, TiN and AuAl₂, and in an earlier test by 38 in VN."}, "notes": ["The spectrum is that of independent particles, without local fields or spin–orbit coupling. The free electrons' damping isn't calculated, but taken as 0.1 eV. The transitions between bands are smeared by 0.1 eV, and their lifetimes, which would smooth peaks and dips, are left out.", "A reflectance is a flat surface's at normal incidence, and the colour is that of its mirror reflection in daylight. They and ε are means over polarisations. The film is free-standing and has that mean ε, and the sunlight is AM1.5G. The sphere is far smaller than the wavelength, and a value for a range is a mean over photon energy.", "The lowest plasmon is taken as the first energy at which ε₁ rises through zero with an ε₂ under 2, or under 5 if that zero is sharp. The strongest peak of energy loss can lie far higher. Over 8 eV ε₁ often grazes zero, so the plasmon can be many eV wide, and another zero could have counted. Its energy hasn't been tested against measurement.", "The remaining notes are on the crystal's structure and ground state.", "r²SCAN puts grey tin, the reference for Sn, about 0.1 eV per atom too far below white tin, the metal (against the real difference in Mehl et al., arXiv:2010.07168). So a metal's formation energy can be about 0.1 eV too high for each Sn atom, as our fit to measured intermetallics also finds, with a wide scatter. That changes its energy above the hull only where elemental Sn is a competing phase."], "values": {"unscreened_plasma_energy_of_free_electrons_eV": 4.27, "least_unscreened_plasma_energy_over_polarisations_eV": 3.39, "polarisation_of_plasmon_and_onset": "in the direction in which the crystal conducts best", "lowest_plasmon_eV": 13.14, "interband_onset_eV": null, "reflectance_percent": {"450 nm": 68, "550 nm": 70, "633 nm": 69, "650 nm": 68}, "permittivity_at_633_nm": {"ε1": -11, "ε2": 32}, "interband_ε2": {"0.5 eV": 104, "0.75 eV": 68, "1 eV": 52, "1.25 eV": 44, "1.5 eV": 39, "2 eV": 31, "3 eV": 14, "5 eV": 4.9}, "plasmonic_quality_−ε1/ε2_at_633_nm": 0.34, "colour_CIELAB": {"L*": 87, "a*": -1, "b*": 1, "C*": 1}, "sunlight_absorbed_by_an_opaque_piece_percent": 30, "daylight_through_a_10_nm_film_percent": 15, "width_of_hyperbolic_range_eV": 0.0, "absorption_of_a_small_sphere_in_water_um2_per_um3": {"400 to 700 nm": 11, "700 to 1350 nm": 3.1}, "mean_interband_ε2_from_800_to_2500_nm": 58}, "structure": {"cell": {"a": 10.194, "b": 8.678, "c": 6.622, "beta": 126}, "sites": [["Mg", "4i", 0.0556, 0, 0.2606], ["Pd", "4i", 0.2582, 0, 0.1241], ["Sn", "4i", 0.4142, 0, 0.6605], ["Sn", "8j", 0.1969, 0.2009, 0.7349]], "relaxed_in": "r²SCAN", "starting_structure": "a calculated one from the Alexandria database"}, "ground_state": {"method": "r²SCAN", "program": "dft", "energy_above_hull_meV_per_atom": 130, "magnetic_order": "none"}, "notes_on_the_results": {"notes": ["The free electrons' plasma energy is 4.27 eV (5.3 at 3° from a, 3.8 along b and 3.4 nearly perpendicular to the ab plane). The plasmon is given for light polarised in the direction in which the crystal conducts best. With the transitions between bands, the lowest plasmon lies at 13.14 eV, where that polarisation's ε₁ rises through zero and ε₂, with the free electrons' part, is 0.61.", "For light polarised in the direction in which the crystal conducts best, the ε₂ of the transitions between bands is already over 1 at 0.3 eV, the lowest energy that is looked at, so no onset is given. A clear window, in which it stays under 1 just above the plasmon, is looked for only where the plasmon lies under 5 eV.", "At 633 nm, depending on the polarisation, the reflectance runs from 64 to 74%, a contrast of 10 points.", "The absorption of a small sphere of it in water has no strong, clear peak between 0.5 and 5 eV, but rises to 97 μm² per μm³ by 5 eV. The sphere's plasmon needs ε₁ near −3.5 and a small ε₂.", "From 0.54 eV to 1.88 eV, ε₁ is negative for one polarisation and positive for another. But to count as hyperbolic it has to be larger in size than ε₂ in both, and no such range is 0.05 eV wide. Within that stretch it comes nearest at 1.24 eV, where ε is −33 + 44i at 9° from a and 8.5 + 41i nearly perpendicular to the ab plane."]}, "run_times": {"this_property": ["r²SCAN single point with independent-particle optics (10 atoms, 240 k-points, 120-point k-mesh for the optics, 148 bands, k·p interpolation between the k-points): 2.1 min on 4 vCPUs (AMD EPYC)."]}}